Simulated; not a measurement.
{"formula": "Rb4Ge(P2Se6)2", "space_group": "Pca2_1", "property": "relaxed structure and ground state", "method": {"name": "optB88-vdW", "program": "VASP 6.6.1", "in_general": "The crystal is relaxed with density functional theory in VASP, a plane-wave PAW code, using optB88-vdW, a nonlocal van der Waals functional, with spin. DFT starts from a learned potential's guess (PET-MAD or PET-OMat) where that lies near the starting structure, and from the starting structure too where the guess goes far. A few collinear magnetic orders are tried wherever a moment survives, and the relaxation keeps the starting symmetry unless such an order lowers it. All this is at 0 K, for perfectly ordered crystals, without zero-point energy, spin–orbit coupling or a Hubbard U. VASP gives the energies, forces and stresses, and our own optimiser moves the atoms and the cell, with the stress corrected for the finite cutoff."}, "structure": {"cell": {"a": 14.214, "b": 7.271, "c": 24.44}, "sites": [["Rb", "4a", 0.0231, 0.2043, 0], ["Rb", "4a", 0.1198, 0.3179, 0.401], ["Rb", "4a", 0.1575, 0.6928, 0.1317], ["Rb", "4a", 0.185, 0.678, 0.775], ["Ge", "4a", 0.088, 0.1447, 0.6943], ["P", "4a", 0.0443, 0.7567, 0.3078], ["P", "4a", 0.1032, 0.1872, 0.8442], ["P", "4a", 0.1136, 0.3649, 0.5628], ["P", "4a", 0.2187, 0.127, 0.5751], ["Se", "4a", 0.0127, 0.726, 0.0202], ["Se", "4a", 0.0517, 0.9773, 0.2381], ["Se", "4a", 0.0553, 0.4847, 0.2696], ["Se", "4a", 0.074, 0.4487, 0.6529], ["Se", "4a", 0.099, 0.9218, 0.8841], ["Se", "4a", 0.1212, 0.9172, 0.625], ["Se", "4a", 0.1394, 0.4281, 0.8925], ["Se", "4a", 0.1457, 0.8228, 0.3707], ["Se", "4a", 0.166, 0.2106, 0.1285], ["Se", "4a", 0.192, 0.5927, 0.5263], ["Se", "4a", 0.2043, 0.1814, 0.7661], ["Se", "4a", 0.2523, 0.0173, 0.4952]], "relaxed_in": "optB88-vdW", "starting_structure": "a measured one from the Crystallography Open Database", "before_relaxation": {"space_group": "Pca2_1", "cell": {"a": 14.188, "b": 7.357, "c": 24.291}, "sites": [["Rb", "4a", 0.0294, 0.2111, 0], ["Rb", "4a", 0.1237, 0.3074, 0.3995], ["Rb", "4a", 0.1662, 0.6952, 0.1264], ["Rb", "4a", 0.1766, 0.6883, 0.7736], ["Ge", "4a", 0.08, 0.1574, 0.6939], ["P", "4a", 0.0488, 0.7488, 0.3057], ["P", "4a", 0.096, 0.1982, 0.841], ["P", "4a", 0.108, 0.3542, 0.5614], ["P", "4a", 0.2109, 0.1284, 0.5774], ["Se", "4a", 0.0144, 0.7388, 0.0187], ["Se", "4a", 0.0558, 0.9624, 0.2372], ["Se", "4a", 0.0603, 0.4869, 0.2678], ["Se", "4a", 0.0669, 0.4436, 0.649], ["Se", "4a", 0.0948, 0.941, 0.881], ["Se", "4a", 0.1139, 0.9334, 0.6271], ["Se", "4a", 0.1322, 0.4314, 0.8887], ["Se", "4a", 0.1488, 0.8162, 0.3677], ["Se", "4a", 0.1784, 0.2152, 0.1311], ["Se", "4a", 0.1843, 0.5721, 0.5247], ["Se", "4a", 0.1934, 0.1947, 0.7644], ["Se", "4a", 0.2451, 0.0124, 0.5003]]}}, "values": {"volume_Å3_per_atom": 30.07, "density_g_per_cm3": 3.91, "formation_energy_eV_per_atom": -0.557, "band_gap_eV": 1.14, "least_direct_gap_eV": 1.14, "magnetic_order": "none"}, "measured": ["The calculation began from the structure of COD 4119042 (Morris et al., Journal of the American Chemical Society, 2012, doi:10.1021/ja309386e)."], "notes_on_the_results": {"notes": ["Relaxed Rb₄Ge(P₂Se₆)₂: space group Pca2_1, 84 atoms in the primitive cell, 30.07 Å³ per atom, 3.91 g/cm³", "Neighbours: Rb1 has 10 Se at 3.46 to 4.23 Å [1 more Se at 4.72 Å]. Rb2 has 10 Se at 3.48 to 4.26 Å [1 more Se at 4.79 Å]. Rb3 has 8 Se at 3.42 to 3.97 Å and 1 Ge at 3.99 Å [2 more Se at 4.24 to 4.28 Å]. Rb4 has 10 Se at 3.43 to 4.29 Å, 1 Rb at 4.16 Å and 1 Ge at 4.16 Å [1 more Se at 4.42 Å]. Ge has 4 Se at 2.41 to 2.44 Å [GeSe₄ tetrahedron, angles 103 to 117°]. P1, P2, P3 and P4 have 3 Se at 2.16 to 2.40 Å and 1 P at 2.30 to 2.31 Å. Se1 and Se8 have 1 P at 2.16 to 2.18 Å and 4 Rb at 3.42 to 3.97 Å. Se2 has 1 P at 2.34 Å, 1 Ge at 2.42 Å (P–Se–Ge 92°) and 2 Rb at 3.65 and 4.29 Å. Se3 has 1 P at 2.19 Å and 4 Rb at 3.55 to 3.97 Å. Se4 has 1 P at 2.35 Å, 1 Ge at 2.44 Å (P–Se–Ge 98°) and 2 Rb at 3.49 and 3.76 Å. Se5, Se9 and Se10 have 1 P at 2.16 to 2.19 Å and 3 Rb at 3.43 to 3.80 Å. Se6 has 1 P at 2.40 Å, 1 Ge at 2.41 Å (P–Se–Ge 92°) and 3 Rb (1 at 3.55, 1 at 3.78 and 1 at 4.16 Å). Se7 has 1 P at 2.17 Å and 4 Rb (3 at 3.46 to 3.52 and 1 at 4.13 Å). Se11 has 1 P at 2.39 Å, 1 Ge at 2.43 Å (P–Se–Ge 100°) and 3 Rb (1 at 3.63, 1 at 3.68 and 1 at 4.26 Å). Se12 has 1 P at 2.16 Å and 4 Rb (2 at 3.47 to 3.69 and 2 at 4.23 to 4.28 Å). The shortest Rb–P distance is 3.87 Å.", "DFT ends in this structure both from the starting structure and from a learned potential's guess.", "Formation energy: −0.557 eV per atom, from bcc Rb (space group Im-3m), Ge (space group Fd-3m), black P (space group Cmce; measured enthalpies usually start from red P or else from white P, which lies higher) and trigonal Se (space group P3_121).", "Magnetism: no moments survive from a start with parallel spins.", "Band gap (optB88-vdW): 1.14 eV, direct, at a point near k = (0, 0.1, 0). Here k is in the reciprocal axes of the conventional cell."]}, "run_times": {"this_calculation": ["The learned potential PET-MAD, first guess at the structure, which DFT may not use (84 atoms): 20 s on 4 vCPUs (AMD EPYC).", "VASP, optB88-vdW single point, 3 runs (84 atoms): from 24 min (12 k-points) to 26 min (4 k-points, spin-polarised, light settings) on 32 vCPUs (AMD EPYC), summing to 75 min.", "The learned potential PET-OMat, finite-difference Hessian to precondition DFT's relaxation, 2 runs (84 atoms): 24 to 25 s each on 4 vCPUs (AMD EPYC).", "VASP, optB88-vdW relaxation, 2 runs (84 atoms, 4 k-points): 2.3 h (5 steps) and 4.5 h (10 steps) on 32 vCPUs (AMD EPYC).", "VASP, optB88-vdW single point with band energies (84 atoms, 6 k-points, bands at 64 k-points): 2.5 h on 32 vCPUs (AMD EPYC).", "Together these used 337 vCPU-hours."]}}